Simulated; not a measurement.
{"material": "Cr₃Si on CdSe(0001)", "family": "semiconductors under one contact", "design": {"semiconductor": "CdSe", "face": "(0001)", "contact": "Cr3Si"}, "name": "Cr₃Si on CdSe(0001)", "semiconductor": "CdSe", "semiconductor_face": "(0001)", "contact": "Cr3Si", "contact_structure": "A15", "contact_space_group": "Pm-3n", "spin": "none, so any magnetic order is left out", "terminating_element": null, "segregated_element": null, "method": "Periodic cells of alternating semiconductor and contact, each with two interfaces and its own orientation of the contact, which takes the strain. The learned potential PET-MAD chose each cell's endings and arrangement. Our DFT code then relaxed all but the semiconductor's middle in r²SCAN (PAW, 480 eV). A barrier joins r²SCAN's Fermi level to the bulk's HSE06 band edges through the electrostatic potential in that middle, with spin–orbit coupling in the valence edge. It is the named face's, and the interface energy is the mean of that face's and the opposite one's. The interface energy is against the bulk semiconductor and the strained contact, whose strain energy is the learned potential's, at the chemical potentials given, which are in the middle of any range that is left free, and against the pure element for any added atoms. That with no reservoir has each cell at the potentials that favour it least, of those that the two crystals allow. A relaxation has settled once its forces are under 0.12 eV/Å and the next step promises under 0.03 eV, or once they are under 0.35 eV/Å and two steps have gained under 0.03 eV.", "check_against_measurements": {"summary": "The calculated electron barriers were compared with 84 published values, for cleanly laid metals and a few silicides on 16 semiconductors, and their difference between two semiconductors under one contact was 0.42 eV off (root mean square), or 0.38 eV without two partly finished cases. Diamond, SiC, GaN and ZnO were then set aside, as their barriers had been 0.6 to 1.2 eV off in separate checks of changing the contact, and on the other eleven it was 0.30 eV off, against 0.58 eV for predicting none, with barriers that were 0.16 eV too low on average, and nearly 0.4 eV on ZnS, ZnTe and CdTe. The difference between two contacts on one III–V crystal was worse than predicting none, and so was that between two nitrides or other such compounds on Si or Ge. On Ge, counting a later comparison, six of the seven contacts that were calculated under 0.35 eV measure 0.49 to 0.60. The ordered alloys, InAs, GaSb, AlSb, AlP, BP, BAs, BeTe, CdSe, the polar faces of CdS, compound contacts on any of these but Si and Ge, hole barriers, interface energies and the effect of changing the face are unchecked.", "properties": {"electron barrier": {"bar": "missed, with an error in a change of 0.42 eV, against a bar of 0.40 and 1.50 for predicting no change, once two partly finished cases are counted", "least_change_taken_as_resolved": "0.45 eV"}}, "failed": {"a barrier's change between two contacts on one III–V crystal": "an error in a change of 0.22 eV, against a bar of 0.40 and 0.17 for predicting no change", "a barrier's change between two nitrides or other such compounds on Si or Ge": "an error in a change of 0.36 eV, against a bar of 0.40 and 0.26 for predicting no change"}}, "notes": ["on this polar face the barrier is rough, as the potential's slope in the semiconductor's middle is followed in a straight line to the face", "every interface is clean and at 0 K; the search lets the outer 3 to 4 Å of each crystal mix, which for a reactive metal can take up most or all of the contact, as that may be only 11 Å thick", "the search is short and can miss the lowest arrangement, and the barriers have no image lowering or band bending", "the k-mesh is shifted to leave out the zone's centre, so states at a band's very edge aren't sampled; a negative barrier means that the Fermi level lies in the band, and its size is rough", "VASP supplied the band edges' small steps from the k-mesh to the true extrema, and the spin–orbit shift", "the search could add or remove outer atoms, so the element that meets the contact needn't be the one that usually ends this face"], "caution": "Some of these results are doubtful; see the notes after them.", "electron_barrier_eV": -0.48, "hole_barrier_eV": 1.89, "hse06_band_gap_eV": 1.41, "interface_energy_J_per_m2": 1.62, "interface_energy_with_no_reservoir_J_per_m2": 2.33, "values_are": "means over the cells", "cells_without_a_result": 0, "barrier_standard_error_eV": 0.12, "barrier_standard_error_is": "from these cells' scatter", "chemical_potentials_against_the_elements_eV": {"Cd": -0.76, "Se": -0.76, "Cr": -0.23, "Si": -0.7}, "cells": [{"contact_face": "(110)", "contact_strains_percent": [6.1, -4.9], "area_angstrom2": 114.5, "formula": "Cd48Cr108Se58Si32", "electron_barrier_eV": -0.35, "hole_barrier_eV": 1.77, "interface_energy_J_per_m2": 1.6, "rough_electron_barrier_at_the_opposite_face_eV": -0.1, "k_mesh": [4, 2, 1], "largest_force_eV_per_angstrom": 0.116, "relaxation_settled": true, "thickest_mixed_layer_angstrom": 0.0, "contact_atoms": 140, "contact_atoms_over_3.6_angstrom_from_the_semiconductors": 103, "structure_from_the_learned_potential": {"lattice_angstrom": [[0.0, 7.528, 0.0], [-15.211, -3.764, 0.0], [-4.689, -3.432, 40.471]], "species": ["Cr", "Cr", "Cr", "Cr", "Cr", "Cr", "Cr", "Cr", "Cr", "Cr", "Cr", "Cr", "Cr", "Cr", "Cr", "Cr", "Si", "Si", "Si", "Si", "Si", "Si", "Si", "Si", "Cr", "Cr", "Cr", "Cr", "Cr", "Cr", "Cr", "Cr", "Cr", "Cr", "Cr", "Cr", "Cr", "Cr", "Cr", "Cd", "Se", "Se", "Se", "Se", "Se", "Se", "Se", "Se", "Cd", "Cd", "Cd", "Cd", "Cd", "Se", "Se", "Se", "Se", "Se", "Se", "Se", "Cd", "Cd", "Cd", "Cd", "Cd", "Cd", "Cd", "Se", "Se", "Se", "Se", "Se", "Se", "Se", "Cd", "Cd", "Cd", "Cd", "Cd", "Cd", "Cd", "Se", "Se", "Se", "Se", "Se", "Se", "Se", "Cd", "Cd", "Cd", "Cd", "Cd", "Cd", "Cd", "Se", "Se", "Se", "Se", "Se", "Se", "Se", "Cd", "Cd", "Cd", "Cd", "Cd", "Cd", "Cd", "Se", "Se", "Se", "Se", "Se", "Se", "Se", "Cd", "Cd", "Cd", "Cd", "Cd", "Cd", "Cd", "Se", "Se", "Se", "Se", "Se", "Se", "Se", "Cd", "Cd", "Cd", "Cd", "Cd", "Cd", "Cd", "Se", "Se", "Se", "Se", "Se", "Se", "Se", "Se", "Cr", "Cr", "Cr", "Cr", "Cr", "Cr", "Cr", "Cr", "Cr", "Cr", "Cr", "Cr", "Cr", "Cr", "Cr", "Cr", "Cr", "Cr", "Cr", "Cr", "Cr", "Si", "Si", "Si", "Si", "Si", "Si", "Si", "Si", "Cr", "Cr", "Cr", "Cr", "Cr", "Cr", "Cr", "Cr", "Cr", "Cr", "Cr", "Cr", "Cr", "Cr", "Cr", "Cr", "Cr", "Cr", "Cr", "Cr", "Cr", "Cr", "Cr", "Cr", "Si", "Si", "Si", "Si", "Si", "Si", "Si", "Si", "Cr", "Cr", "Cr", "Cr", "Cr", "Cr", "Cr", "Cr", "Cr", "Cr", "Cr", "Cr", "Cr", "Cr", "Cr", "Cr", "Cr", "Cr", "Cr", "Cr", "Cr", "Cr", "Cr", "Cr", "Si", "Si", "Si", "Si", "Si", "Si", "Si", "Si", "Cr", "Cr", "Cr", "Cr", "Cr", "Cr", "Cr", "Cr"], "cartesian_positions_angstrom": [[-15.054, -0.881, -17.544], [-3.64, 0.067, -17.544], [-7.431, 4.772, -17.53], [-1.746, 1.477, -17.542], [-5.536, -1.341, -17.528], [-13.138, 0.529, -17.499], [-9.339, 3.364, -17.494], [-11.248, 1.95, -17.492], [-2.195, 3.906, -16.752], [-13.6, 2.955, -16.738], [-5.075, 3.756, -16.742], [-1.296, 6.553, -16.732], [-8.892, 0.944, -16.713], [-5.988, 1.099, -16.684], [-9.75, -1.729, -16.664], [-12.748, -1.891, -16.653], [-15.099, -2.778, -15.948], [-7.409, -0.866, -15.922], [-15.04, 0.99, -15.927], [-3.646, 1.918, -15.928], [-3.631, 5.736, -15.928], [-7.411, 2.898, -15.891], [-11.214, 0.046, -15.872], [-11.266, 3.869, -15.871], [-5.948, 4.923, -15.229], [-8.818, 4.681, -15.212], [-1.283, 2.769, -15.226], [-9.797, 2.13, -15.199], [-12.682, 1.831, -15.193], [-2.202, 0.154, -15.208], [-13.694, -0.838, -15.166], [-5.102, -0.031, -15.158], [-1.738, 5.156, -14.497], [-13.258, 4.17, -14.491], [-3.63, 3.805, -14.496], [-15.032, 2.878, -14.46], [-9.225, -0.33, -14.424], [-5.496, 2.535, -14.43], [-7.557, 0.988, -14.402], [-11.686, 0.183, -13.062], [-1.823, 3.26, -12.945], [-5.294, 4.622, -12.915], [-1.759, 7.071, -12.912], [-9.26, 5.2, -12.879], [-5.549, 0.656, -12.855], [-9.427, 1.708, -12.816], [-13.288, 2.348, -12.794], [-13.508, -1.641, -12.777], [-7.295, 3.19, -11.912], [-11.506, 4.181, -11.791], [-7.775, -0.394, -11.721], [-0.543, 1.435, -11.397], [-3.238, 5.431, -11.268], [-4.281, -0.149, -9.486], [-6.542, 3.616, -9.393], [-2.2, 3.841, -9.336], [-8.575, -0.113, -9.267], [-10.865, 3.807, -9.29], [0.024, 0.185, -9.194], [-12.954, 0.106, -9.531], [-15.003, -1.007, -8.353], [-10.962, -1.179, -8.411], [-13.001, 2.473, -8.415], [-6.366, -1.376, -8.389], [-8.687, 2.434, -8.397], [-2.12, 6.372, -8.328], [-4.293, 2.392, -8.454], [-15.211, -1.255, -5.757], [-10.865, -1.255, -5.757], [-13.038, 2.509, -5.757], [-6.519, -1.255, -5.757], [-8.692, 2.509, -5.757], [-2.173, 6.273, -5.757], [-4.346, 2.509, -5.757], [-13.038, 0.0, -4.877], [-8.692, 0.0, -4.877], [-10.865, 3.764, -4.877], [-4.346, 0.0, -4.877], [-6.519, 3.764, -4.877], [0.0, 0.0, -4.877], [-2.173, 3.764, -4.877], [-13.038, 0.0, -2.212], [-8.692, 0.0, -2.212], [-10.865, 3.764, -2.212], [-4.346, 0.0, -2.212], [-6.519, 3.764, -2.212], [0.0, 0.0, -2.212], [-2.173, 3.764, -2.212], [-15.211, -1.255, -1.332], [-10.865, -1.255, -1.332], [-13.038, 2.509, -1.332], [-6.519, -1.255, -1.332], [-8.692, 2.509, -1.332], [-2.173, 6.273, -1.332], [-4.346, 2.509, -1.332], [-15.211, -1.255, 1.332], [-10.865, -1.255, 1.332], [-13.038, 2.509, 1.332], [-6.519, -1.255, 1.332], [-8.692, 2.509, 1.332], [-2.173, 6.273, 1.332], [-4.346, 2.509, 1.332], [-13.038, 0.0, 2.212], [-8.692, 0.0, 2.212], [-10.865, 3.764, 2.212], [-4.346, 0.0, 2.212], [-6.519, 3.764, 2.212], [0.0, 0.0, 2.212], [-2.173, 3.764, 2.212], [-13.038, 0.0, 4.877], [-8.692, 0.0, 4.877], [-10.865, 3.764, 4.877], [-4.346, 0.0, 4.877], [-6.519, 3.764, 4.877], [0.0, 0.0, 4.877], [-2.173, 3.764, 4.877], [-15.211, -1.255, 5.757], [-10.865, -1.255, 5.757], [-13.038, 2.509, 5.757], [-6.519, -1.255, 5.757], [-8.692, 2.509, 5.757], [-2.173, 6.273, 5.757], [-4.346, 2.509, 5.757], [-15.153, -1.252, 8.441], [-10.849, -1.338, 8.436], [-13.066, 2.468, 8.444], [-6.456, -1.296, 8.432], [-8.628, 2.524, 8.442], [-2.23, 6.284, 8.48], [-4.39, 2.662, 8.46], [-8.652, -0.026, 9.073], [-4.388, 0.136, 9.163], [-15.241, -3.773, 9.227], [-2.128, 3.751, 9.278], [-10.838, 3.674, 9.296], [-12.978, -0.024, 9.307], [-6.527, 3.819, 9.722], [-8.388, -1.351, 11.718], [-4.615, 5.092, 11.792], [-0.783, 4.187, 11.824], [-8.315, 2.346, 11.856], [-12.078, 3.279, 11.856], [-0.692, 0.42, 11.873], [-4.506, 1.244, 11.865], [-12.143, -0.452, 11.922], [-6.862, 4.244, 12.619], [-6.085, -0.6, 12.73], [-13.707, 1.437, 12.732], [-9.791, 4.234, 12.73], [-2.246, 2.261, 12.746], [-14.053, 3.713, 13.465], [-10.23, -0.976, 13.471], [-6.439, 1.833, 13.47], [-2.681, 4.624, 13.484], [-4.559, 3.237, 13.477], [-0.745, 6.08, 13.485], [-12.134, -2.356, 13.495], [-8.321, 0.423, 13.534], [-0.27, 3.569, 14.17], [-11.646, 2.663, 14.184], [-5.064, 5.722, 14.17], [-7.862, 5.476, 14.169], [-4.058, 0.715, 14.187], [-1.27, 1.048, 14.185], [-8.829, 2.934, 14.194], [-12.673, 0.116, 14.206], [-10.242, 0.901, 14.973], [-14.035, -1.933, 14.977], [-2.618, 6.513, 14.984], [-6.428, 3.703, 15.01], [-14.066, 1.841, 15.04], [-6.453, -0.053, 15.04], [-10.243, 4.678, 15.038], [-2.673, 2.769, 15.04], [-12.571, 3.785, 15.749], [-1.171, 4.706, 15.753], [-4.976, 1.886, 15.763], [-11.675, -1.09, 15.82], [-4.069, 4.541, 15.823], [-8.813, -0.877, 15.819], [-0.255, 7.368, 15.828], [-7.864, 1.727, 15.826], [-0.732, 2.272, 16.57], [-12.139, 1.341, 16.578], [-4.53, -0.558, 16.569], [-8.334, 4.174, 16.575], [-14.027, -0.068, 16.59], [-10.223, 2.763, 16.592], [-2.615, 0.863, 16.589], [-6.434, 5.58, 16.59], [-3.104, 3.337, 17.394], [-14.515, 2.404, 17.392], [-6.907, 0.523, 17.39], [-10.715, -2.302, 17.394], [-2.167, 5.955, 17.4], [-13.579, -2.502, 17.398], [-5.97, 3.13, 17.403], [-9.766, 0.308, 17.375], [-0.728, 0.408, 18.193], [-12.136, -0.525, 18.189], [-4.532, 5.11, 18.183], [-8.341, 2.294, 18.184], [-0.723, 4.165, 18.173], [-12.139, 3.231, 18.168], [-4.522, 1.337, 18.169], [-8.331, -1.477, 18.18], [-2.162, 2.185, 18.972], [-13.573, 1.246, 18.982], [-5.963, -0.64, 18.965], [-9.773, 4.071, 18.972], [-14.492, -1.386, 18.959], [-10.704, 1.454, 18.972], [-3.081, -0.449, 18.962], [-6.888, 4.26, 18.95], [-14.034, 3.692, 19.768], [-10.233, -1.008, 19.757], [-2.622, 4.631, 19.763], [-6.426, 1.811, 19.751], [-12.134, -2.42, 19.779], [-8.332, 0.404, 19.768], [-0.718, 6.044, 19.782], [-4.52, 3.219, 19.772], [-1.185, 0.966, 20.584], [-12.604, 0.037, 20.572], [-4.993, 5.676, 20.556], [-8.801, 2.862, 20.56], [-0.263, 3.605, 20.588], [-11.667, 2.657, 20.561], [-4.06, 0.771, 20.574], [-7.872, 5.479, 20.567], [-14.036, 1.824, 21.381], [-10.242, 4.646, 21.364], [-2.62, 2.752, 21.361], [-6.432, -0.067, 21.339], [-14.035, -1.952, 21.366], [-10.229, 0.87, 21.347], [-2.616, 6.504, 21.371], [-6.425, 3.687, 21.343], [-0.274, 7.373, 22.155], [-11.679, -1.091, 22.145], [-4.072, 4.534, 22.13], [-7.876, 1.72, 22.124], [-12.585, 3.794, 22.149], [-8.782, -0.924, 22.124], [-1.166, 4.717, 22.152], [-4.979, 1.891, 22.123]]}, "structure_relaxed_in_r2scan": {"lattice_angstrom": [[0.0, 7.528, 0.0], [-15.211, -3.764, 0.0], [-4.709, -3.434, 40.474]], "species": ["Cr", "Cr", "Cr", "Cr", "Cr", "Cr", "Cr", "Cr", "Cr", "Cr", "Cr", "Cr", "Cr", "Cr", "Cr", "Cr", "Si", "Si", "Si", "Si", "Si", "Si", "Si", "Si", "Cr", "Cr", "Cr", "Cr", "Cr", "Cr", "Cr", "Cr", "Cr", "Cr", "Cr", "Cr", "Cr", "Cr", "Cr", "Cd", "Se", "Se", "Se", "Se", "Se", "Se", "Se", "Se", "Cd", "Cd", "Cd", "Cd", "Cd", "Se", "Se", "Se", "Se", "Se", "Se", "Se", "Cd", "Cd", "Cd", "Cd", "Cd", "Cd", "Cd", "Se", "Se", "Se", "Se", "Se", "Se", "Se", "Cd", "Cd", "Cd", "Cd", "Cd", "Cd", "Cd", "Se", "Se", "Se", "Se", "Se", "Se", "Se", "Cd", "Cd", "Cd", "Cd", "Cd", "Cd", "Cd", "Se", "Se", "Se", "Se", "Se", "Se", "Se", "Cd", "Cd", "Cd", "Cd", "Cd", "Cd", "Cd", "Se", "Se", "Se", "Se", "Se", "Se", "Se", "Cd", "Cd", "Cd", "Cd", "Cd", "Cd", "Cd", "Se", "Se", "Se", "Se", "Se", "Se", "Se", "Cd", "Cd", "Cd", "Cd", "Cd", "Cd", "Cd", "Se", "Se", "Se", "Se", "Se", "Se", "Se", "Se", "Cr", "Cr", "Cr", "Cr", "Cr", "Cr", "Cr", "Cr", "Cr", "Cr", "Cr", "Cr", "Cr", "Cr", "Cr", "Cr", "Cr", "Cr", "Cr", "Cr", "Cr", "Si", "Si", "Si", "Si", "Si", "Si", "Si", "Si", "Cr", "Cr", "Cr", "Cr", "Cr", "Cr", "Cr", "Cr", "Cr", "Cr", "Cr", "Cr", "Cr", "Cr", "Cr", "Cr", "Cr", "Cr", "Cr", "Cr", "Cr", "Cr", "Cr", "Cr", "Si", "Si", "Si", "Si", "Si", "Si", "Si", "Si", "Cr", "Cr", "Cr", "Cr", "Cr", "Cr", "Cr", "Cr", "Cr", "Cr", "Cr", "Cr", "Cr", "Cr", "Cr", "Cr", "Cr", "Cr", "Cr", "Cr", "Cr", "Cr", "Cr", "Cr", "Si", "Si", "Si", "Si", "Si", "Si", "Si", "Si", "Cr", "Cr", "Cr", "Cr", "Cr", "Cr", "Cr", "Cr"], "cartesian_positions_angstrom": [[-15.05, -0.85, -17.563], [-3.63, 0.066, -17.565], [-7.416, 4.767, -17.552], [-1.736, 1.482, -17.566], [-5.525, -1.332, -17.556], [-13.118, 0.524, -17.524], [-9.339, 3.364, -17.521], [-11.231, 1.954, -17.516], [-2.184, 3.922, -16.751], [-13.583, 2.973, -16.751], [-5.067, 3.757, -16.758], [-1.282, 6.557, -16.726], [-8.878, 0.943, -16.729], [-5.979, 1.123, -16.698], [-9.749, -1.727, -16.685], [-12.752, -1.9, -16.668], [-15.102, -2.743, -15.968], [-7.403, -0.87, -15.935], [-15.007, 1.011, -15.918], [-3.613, 1.922, -15.945], [-3.641, 5.748, -15.914], [-7.406, 2.926, -15.876], [-11.196, 0.061, -15.893], [-11.28, 3.843, -15.873], [-5.929, 4.951, -15.256], [-8.876, 4.688, -15.258], [-1.271, 2.804, -15.233], [-9.762, 2.151, -15.211], [-12.698, 1.799, -15.192], [-2.203, 0.145, -15.243], [-13.664, -0.821, -15.202], [-5.099, -0.005, -15.22], [-1.737, 5.131, -14.507], [-13.305, 4.171, -14.448], [-3.67, 3.795, -14.487], [-14.888, 2.955, -14.431], [-9.218, -0.348, -14.408], [-5.464, 2.574, -14.438], [-7.628, 0.971, -14.396], [-11.636, 0.185, -13.115], [-1.831, 3.262, -12.925], [-5.376, 4.661, -12.919], [-1.739, 7.055, -12.946], [-9.306, 5.178, -12.89], [-5.527, 0.665, -12.901], [-9.42, 1.734, -12.804], [-13.246, 2.309, -12.746], [-13.474, -1.61, -12.743], [-7.153, 2.996, -11.898], [-11.523, 4.173, -11.798], [-7.76, -0.458, -11.808], [-0.465, 1.357, -11.458], [-3.185, 5.316, -11.383], [-4.303, -0.152, -9.508], [-6.544, 3.602, -9.351], [-2.23, 3.835, -9.298], [-8.588, -0.119, -9.307], [-10.88, 3.799, -9.272], [-0.008, 0.167, -9.173], [-12.98, 0.096, -9.482], [-15.062, -1.018, -8.38], [-10.946, -1.181, -8.431], [-13.033, 2.484, -8.435], [-6.388, -1.364, -8.414], [-8.712, 2.412, -8.424], [-2.173, 6.362, -8.351], [-4.314, 2.353, -8.473], [-15.211, -1.255, -5.757], [-10.865, -1.255, -5.757], [-13.038, 2.509, -5.757], [-6.519, -1.255, -5.757], [-8.692, 2.509, -5.757], [-2.173, 6.273, -5.757], [-4.346, 2.509, -5.757], [-13.038, 0.0, -4.877], [-8.692, 0.0, -4.877], [-10.865, 3.764, -4.877], [-4.346, 0.0, -4.877], [-6.519, 3.764, -4.877], [0.0, 0.0, -4.877], [-2.173, 3.764, -4.877], [-13.038, 0.0, -2.212], [-8.692, 0.0, -2.212], [-10.865, 3.764, -2.212], [-4.346, 0.0, -2.212], [-6.519, 3.764, -2.212], [0.0, 0.0, -2.212], [-2.173, 3.764, -2.212], [-15.211, -1.255, -1.332], [-10.865, -1.255, -1.332], [-13.038, 2.509, -1.332], [-6.519, -1.255, -1.332], [-8.692, 2.509, -1.332], [-2.173, 6.273, -1.332], [-4.346, 2.509, -1.332], [-15.211, -1.255, 1.332], [-10.865, -1.255, 1.332], [-13.038, 2.509, 1.332], [-6.519, -1.255, 1.332], [-8.692, 2.509, 1.332], [-2.173, 6.273, 1.332], [-4.346, 2.509, 1.332], [-13.038, 0.0, 2.212], [-8.692, 0.0, 2.212], [-10.865, 3.764, 2.212], [-4.346, 0.0, 2.212], [-6.519, 3.764, 2.212], [0.0, 0.0, 2.212], [-2.173, 3.764, 2.212], [-13.038, 0.0, 4.877], [-8.692, 0.0, 4.877], [-10.865, 3.764, 4.877], [-4.346, 0.0, 4.877], [-6.519, 3.764, 4.877], [0.0, 0.0, 4.877], [-2.173, 3.764, 4.877], [-15.211, -1.255, 5.757], [-10.865, -1.255, 5.757], [-13.038, 2.509, 5.757], [-6.519, -1.255, 5.757], [-8.692, 2.509, 5.757], [-2.173, 6.273, 5.757], [-4.346, 2.509, 5.757], [-15.166, -1.241, 8.423], [-10.834, -1.31, 8.418], [-13.004, 2.501, 8.437], [-6.456, -1.287, 8.417], [-8.615, 2.539, 8.405], [-2.188, 6.293, 8.452], [-4.38, 2.647, 8.437], [-8.643, 0.001, 9.107], [-4.357, 0.11, 9.17], [-15.186, -3.765, 9.245], [-2.15, 3.758, 9.318], [-10.759, 3.732, 9.415], [-12.991, -0.01, 9.297], [-6.52, 3.816, 9.739], [-8.423, -1.389, 11.722], [-4.613, 5.085, 11.772], [-0.806, 4.237, 11.814], [-8.334, 2.336, 11.837], [-12.149, 3.329, 11.86], [-0.705, 0.408, 11.864], [-4.548, 1.262, 11.849], [-12.11, -0.455, 11.891], [-6.824, 4.194, 12.605], [-6.088, -0.609, 12.724], [-13.733, 1.45, 12.724], [-9.859, 4.238, 12.68], [-2.325, 2.307, 12.734], [-14.103, 3.664, 13.473], [-10.266, -0.991, 13.466], [-6.455, 1.786, 13.478], [-2.726, 4.561, 13.487], [-4.536, 3.213, 13.489], [-0.706, 6.086, 13.476], [-12.061, -2.325, 13.482], [-8.271, 0.455, 13.523], [-0.246, 3.536, 14.092], [-11.62, 2.624, 14.103], [-5.083, 5.713, 14.15], [-7.862, 5.464, 14.137], [-4.062, 0.672, 14.128], [-1.26, 1.057, 14.168], [-8.82, 2.932, 14.155], [-12.658, 0.131, 14.169], [-10.24, 0.91, 14.97], [-14.03, -1.932, 14.966], [-2.628, 6.506, 14.968], [-6.448, 3.702, 14.99], [-14.048, 1.814, 15.042], [-6.442, -0.076, 15.045], [-10.233, 4.639, 15.024], [-2.649, 2.735, 15.044], [-12.561, 3.782, 15.706], [-1.163, 4.7, 15.707], [-4.97, 1.869, 15.719], [-11.685, -1.086, 15.802], [-4.078, 4.53, 15.803], [-8.818, -0.89, 15.785], [-0.273, 7.37, 15.802], [-7.873, 1.733, 15.811], [-0.733, 2.273, 16.563], [-12.138, 1.351, 16.573], [-4.532, -0.566, 16.565], [-8.332, 4.18, 16.577], [-14.039, -0.075, 16.584], [-10.227, 2.761, 16.587], [-2.632, 0.847, 16.581], [-6.448, 5.568, 16.584], [-3.119, 3.332, 17.375], [-14.524, 2.406, 17.378], [-6.913, 0.524, 17.382], [-10.72, -2.294, 17.375], [-2.166, 5.934, 17.374], [-13.583, -2.521, 17.375], [-5.968, 3.113, 17.374], [-9.764, 0.306, 17.36], [-0.738, 0.404, 18.182], [-12.143, -0.528, 18.177], [-4.537, 5.101, 18.176], [-8.338, 2.294, 18.18], [-0.733, 4.165, 18.15], [-12.149, 3.24, 18.146], [-4.532, 1.334, 18.149], [-8.344, -1.469, 18.169], [-2.16, 2.179, 18.969], [-13.58, 1.241, 18.965], [-5.962, -0.65, 18.957], [-9.774, 4.067, 18.954], [-14.503, -1.374, 18.946], [-10.713, 1.464, 18.949], [-3.094, -0.442, 18.949], [-6.898, 4.275, 18.941], [-14.039, 3.696, 19.746], [-10.244, -1.002, 19.742], [-2.628, 4.624, 19.743], [-6.428, 1.813, 19.738], [-12.148, -2.42, 19.761], [-8.339, 0.41, 19.755], [-0.731, 6.04, 19.766], [-4.528, 3.214, 19.759], [-1.201, 0.966, 20.574], [-12.616, 0.038, 20.561], [-5.009, 5.684, 20.55], [-8.806, 2.87, 20.553], [-0.271, 3.6, 20.576], [-11.673, 2.654, 20.55], [-4.06, 0.762, 20.552], [-7.869, 5.468, 20.551], [-14.034, 1.826, 21.368], [-10.248, 4.653, 21.35], [-2.625, 2.75, 21.358], [-6.444, -0.062, 21.329], [-14.052, -1.955, 21.352], [-10.239, 0.874, 21.332], [-2.637, 6.496, 21.358], [-6.428, 3.684, 21.338], [-0.292, 7.36, 22.149], [-11.696, -1.092, 22.14], [-4.076, 4.529, 22.126], [-7.888, 1.724, 22.126], [-12.592, 3.801, 22.139], [-8.79, -0.913, 22.12], [-1.169, 4.728, 22.152], [-4.98, 1.897, 22.124]]}}, {"contact_face": "(111)", "contact_strains_percent": [4.8, 4.8], "area_angstrom2": 114.5, "formula": "Cd47Cr99Se57Si30", "electron_barrier_eV": -0.6, "hole_barrier_eV": 2.02, "interface_energy_J_per_m2": 1.65, "rough_electron_barrier_at_the_opposite_face_eV": 0.65, "depth_of_the_deepest_atom_whose_bonding_differs_from_the_bulks_angstrom": 3.9, "k_mesh": [4, 4, 1], "largest_force_eV_per_angstrom": 0.231, "relaxation_settled": true, "thickest_mixed_layer_angstrom": 0.0, "contact_atoms": 129, "contact_atoms_over_3.6_angstrom_from_the_semiconductors": 84, "structure_from_the_learned_potential": {"lattice_angstrom": [[-2.173, 11.292, 0.0], [-8.692, -7.528, 0.0], [3.445, -2.463, 39.769]], "species": ["Si", "Si", "Si", "Cr", "Cr", "Cr", "Cr", "Cr", "Cr", "Cr", "Cr", "Cr", "Si", "Si", "Si", "Cr", "Cr", "Cr", "Cr", "Cr", "Cr", "Cr", "Cr", "Cr", "Si", "Si", "Si", "Cr", "Cr", "Cr", "Cr", "Cr", "Cr", "Cr", "Cr", "Cr", "Se", "Se", "Se", "Se", "Se", "Cd", "Se", "Cd", "Cd", "Cd", "Cd", "Se", "Se", "Se", "Se", "Se", "Se", "Se", "Cd", "Cd", "Cd", "Cd", "Cd", "Cd", "Cd", "Se", "Se", "Se", "Se", "Se", "Se", "Se", "Cd", "Cd", "Cd", "Cd", "Cd", "Cd", "Cd", "Se", "Se", "Se", "Se", "Se", "Se", "Se", "Cd", "Cd", "Cd", "Cd", "Cd", "Cd", "Cd", "Se", "Se", "Se", "Se", "Se", "Se", "Se", "Cd", "Cd", "Cd", "Cd", "Cd", "Cd", "Cd", "Se", "Se", "Se", "Se", "Se", "Se", "Se", "Cd", "Cd", "Cd", "Cd", "Cd", "Cd", "Cd", "Se", "Se", "Se", "Se", "Se", "Se", "Se", "Cd", "Cd", "Cd", "Cd", "Cd", "Cd", "Cd", "Se", "Se", "Se", "Se", "Se", "Se", "Se", "Se", "Se", "Cr", "Cr", "Cr", "Cr", "Cr", "Cr", "Cr", "Cr", "Cr", "Si", "Si", "Si", "Cr", "Cr", "Cr", "Cr", "Cr", "Cr", "Cr", "Cr", "Cr", "Si", "Si", "Si", "Cr", "Cr", "Cr", "Cr", "Cr", "Cr", "Cr", "Cr", "Cr", "Si", "Si", "Si", "Cr", "Cr", "Cr", "Cr", "Cr", "Cr", "Cr", "Cr", "Cr", "Si", "Si", "Si", "Cr", "Cr", "Cr", "Cr", "Cr", "Cr", "Cr", "Cr", "Cr", "Si", "Si", "Si", "Cr", "Cr", "Cr", "Cr", "Cr", "Cr", "Cr", "Cr", "Cr", "Si", "Si", "Si", "Cr", "Cr", "Cr", "Cr", "Cr", "Cr", "Cr", "Cr", "Cr", "Si", "Si", "Si", "Cr", "Cr", "Cr", "Cr", "Cr", "Cr", "Cr", "Cr", "Cr"], "cartesian_positions_angstrom": [[-7.079, 6.206, -16.951], [-9.247, -0.074, -16.92], [-2.722, 1.198, -16.891], [-4.701, 7.148, -16.391], [-7.426, 3.651, -16.336], [-2.548, 9.062, -16.342], [-6.876, 0.862, -16.332], [-3.075, -1.335, -16.334], [-6.926, -3.502, -16.313], [-9.616, -2.598, -16.299], [-4.726, 2.759, -16.3], [-9.043, -5.41, -16.258], [-5.618, -1.333, -15.77], [-3.458, 4.952, -15.759], [-9.978, 3.693, -15.717], [-5.917, 4.983, -15.101], [-4.364, -3.458, -15.095], [-8.747, 1.555, -15.064], [-2.237, 7.082, -15.061], [-6.529, -5.465, -15.064], [-1.566, -0.002, -15.033], [-8.075, -1.293, -15.013], [-4.364, 0.747, -14.989], [-2.315, 2.814, -14.935], [-4.149, 8.669, -14.508], [-6.338, 2.391, -14.45], [-8.533, -3.822, -14.393], [-8.226, 3.944, -14.021], [-4.528, 6.28, -14.011], [-6.211, -2.887, -13.993], [-3.963, -1.077, -13.928], [-1.908, 5.277, -13.917], [-4.045, 3.432, -13.875], [-6.594, -0.111, -13.863], [-10.472, 2.245, -13.83], [-8.77, -6.396, -13.758], [-9.319, -0.056, -13.2], [-7.023, 6.271, -13.205], [-1.802, -0.608, -12.682], [-5.569, -1.607, -12.122], [-3.595, 5.174, -12.115], [-4.347, 1.156, -12.078], [-9.49, 3.669, -12.063], [-1.823, 2.798, -12.021], [-6.205, 3.56, -11.857], [-7.539, -4.62, -11.753], [-7.328, 0.59, -11.248], [-4.341, 0.142, -9.441], [-6.593, -3.863, -9.385], [-2.081, 3.674, -9.407], [-6.53, 3.77, -9.282], [-4.41, 7.551, -9.527], [-8.685, 0.023, -9.131], [-0.146, -0.043, -9.282], [-8.714, -5.157, -8.355], [-2.376, 6.26, -8.497], [-6.453, -1.286, -8.434], [-8.85, 2.603, -8.39], [-2.237, -1.348, -8.439], [-4.276, 2.554, -8.393], [-6.449, 6.347, -8.457], [-8.692, -5.018, -5.757], [-2.173, 6.273, -5.757], [-6.519, -1.255, -5.757], [-8.692, 2.509, -5.757], [-2.173, -1.255, -5.757], [-4.346, 2.509, -5.757], [-6.519, 6.273, -5.757], [-6.519, -3.764, -4.877], [-8.692, 0.0, -4.877], [-4.346, 0.0, -4.877], [-6.519, 3.764, -4.877], [0.0, 0.0, -4.877], [-2.173, 3.764, -4.877], [-4.346, 7.528, -4.877], [-6.519, -3.764, -2.212], [-8.692, 0.0, -2.212], [-4.346, 0.0, -2.212], [-6.519, 3.764, -2.212], [0.0, 0.0, -2.212], [-2.173, 3.764, -2.212], [-4.346, 7.528, -2.212], [-8.692, -5.018, -1.332], [-2.173, 6.273, -1.332], [-6.519, -1.255, -1.332], [-8.692, 2.509, -1.332], [-2.173, -1.255, -1.332], [-4.346, 2.509, -1.332], [-6.519, 6.273, -1.332], [-8.692, -5.018, 1.332], [-2.173, 6.273, 1.332], [-6.519, -1.255, 1.332], [-8.692, 2.509, 1.332], [-2.173, -1.255, 1.332], [-4.346, 2.509, 1.332], [-6.519, 6.273, 1.332], [-6.519, -3.764, 2.212], [-8.692, 0.0, 2.212], [-4.346, 0.0, 2.212], [-6.519, 3.764, 2.212], [0.0, 0.0, 2.212], [-2.173, 3.764, 2.212], [-4.346, 7.528, 2.212], [-6.519, -3.764, 4.877], [-8.692, 0.0, 4.877], [-4.346, 0.0, 4.877], [-6.519, 3.764, 4.877], [0.0, 0.0, 4.877], [-2.173, 3.764, 4.877], [-4.346, 7.528, 4.877], [-8.692, -5.018, 5.757], [-2.173, 6.273, 5.757], [-6.519, -1.255, 5.757], [-8.692, 2.509, 5.757], [-2.173, -1.255, 5.757], [-4.346, 2.509, 5.757], [-6.519, 6.273, 5.757], [-8.699, -5.024, 8.569], [-2.162, 6.222, 8.449], [-6.569, -1.122, 8.42], [-8.558, 2.476, 8.419], [-2.148, -1.215, 8.446], [-4.449, 2.396, 8.418], [-6.578, 6.272, 8.447], [-4.357, 7.527, 8.938], [-2.058, 11.229, 9.24], [-6.54, -3.636, 9.237], [-8.754, 0.036, 9.421], [-2.29, 3.681, 9.236], [-4.361, -0.071, 9.425], [-6.464, 3.783, 9.426], [-10.175, 2.528, 11.645], [-3.579, 3.755, 11.646], [-5.816, -2.573, 11.646], [-7.254, 4.901, 11.894], [-2.996, 0.026, 11.891], [-9.326, -1.223, 11.894], [-4.352, 7.508, 12.742], [-6.525, 1.234, 12.752], [-8.699, -5.041, 12.769], [-1.925, 8.448, 13.401], [-4.077, 2.154, 13.4], [-4.196, -2.155, 13.401], [-8.534, 2.891, 13.402], [-4.745, 4.946, 13.403], [-6.948, -1.338, 13.402], [-6.279, -4.125, 13.432], [-1.996, 4.121, 13.434], [-0.414, -0.054, 13.437], [-7.232, 4.99, 14.183], [-9.422, -1.255, 14.182], [-2.917, -0.026, 14.182], [-5.874, 2.766, 14.645], [-3.71, 9.058, 14.641], [-5.52, -0.094, 14.646], [-3.328, 6.179, 14.642], [-8.173, 1.029, 14.647], [-6.01, 7.286, 14.643], [-7.67, -6.365, 14.656], [-8.059, -3.489, 14.655], [-1.663, 2.264, 14.658], [-3.628, 3.741, 15.261], [-5.796, -2.527, 15.261], [-10.14, 2.486, 15.262], [-7.769, -0.965, 15.917], [-7.806, 3.415, 15.919], [-3.995, 1.253, 15.919], [-3.467, -1.606, 15.92], [-5.592, 5.305, 15.921], [-6.159, -5.016, 15.924], [-1.294, 4.674, 15.922], [-1.251, 0.281, 15.923], [-1.82, 7.534, 15.922], [-4.349, 7.51, 16.515], [-6.523, 1.236, 16.522], [-8.693, -5.038, 16.524], [-9.053, 1.228, 17.153], [-2.533, 2.478, 17.152], [-4.706, -3.794, 17.152], [-9.6, 4.064, 17.155], [-3.082, 5.32, 17.151], [-5.257, -0.954, 17.152], [-3.092, 9.701, 17.153], [-5.266, 3.427, 17.154], [-7.437, -2.846, 17.154], [-2.904, -0.024, 17.786], [-7.247, 4.995, 17.79], [-9.419, -1.274, 17.785], [-7.611, 2.493, 18.424], [-1.091, 3.746, 18.417], [-3.264, -2.527, 18.417], [-2.714, 7.822, 18.418], [-4.889, 1.546, 18.421], [-7.059, -4.727, 18.421], [-0.551, 0.913, 18.42], [-4.899, 5.935, 18.419], [-7.07, -0.337, 18.42], [-10.142, 2.491, 19.049], [-3.628, 3.743, 19.041], [-5.796, -2.532, 19.046], [-1.808, -1.285, 19.677], [-6.162, 3.735, 19.682], [-8.328, -2.539, 19.673], [-2.357, 1.548, 19.674], [-6.704, 6.567, 19.683], [-8.874, 0.304, 19.676], [-4.539, -0.338, 19.679], [-8.882, 4.681, 19.688], [-2.366, 5.94, 19.674], [-6.523, 1.235, 20.313], [-8.69, -5.049, 20.309], [-4.352, 7.511, 20.307], [-0.365, -0.032, 20.946], [-4.721, 4.997, 20.929], [-6.889, -1.279, 20.938], [-4.169, -2.211, 20.941], [-8.514, 2.813, 20.95], [-1.991, 4.058, 20.922], [-4.17, 2.168, 20.929], [-6.334, -4.108, 20.941], [-1.986, 8.451, 20.942], [-2.892, -0.028, 21.557], [-7.256, 4.988, 21.581], [-9.41, -1.264, 21.548], [-5.424, -0.041, 22.195], [-7.596, -6.319, 22.216], [-3.248, 6.235, 22.169], [-5.985, 2.814, 22.212], [-8.142, -3.453, 22.178], [-3.798, 9.091, 22.197], [-8.163, 0.918, 22.202], [-1.652, 2.157, 22.187], [-6.012, 7.186, 22.193]]}, "structure_relaxed_in_r2scan": {"lattice_angstrom": [[-2.173, 11.292, 0.0], [-8.692, -7.528, 0.0], [3.429, -2.467, 39.735]], "species": ["Si", "Si", "Si", "Cr", "Cr", "Cr", "Cr", "Cr", "Cr", "Cr", "Cr", "Cr", "Si", "Si", "Si", "Cr", "Cr", "Cr", "Cr", "Cr", "Cr", "Cr", "Cr", "Cr", "Si", "Si", "Si", "Cr", "Cr", "Cr", "Cr", "Cr", "Cr", "Cr", "Cr", "Cr", "Se", "Se", "Se", "Se", "Se", "Cd", "Se", "Cd", "Cd", "Cd", "Cd", "Se", "Se", "Se", "Se", "Se", "Se", "Se", "Cd", "Cd", "Cd", "Cd", "Cd", "Cd", "Cd", "Se", "Se", "Se", "Se", "Se", "Se", "Se", "Cd", "Cd", "Cd", "Cd", "Cd", "Cd", "Cd", "Se", "Se", "Se", "Se", "Se", "Se", "Se", "Cd", "Cd", "Cd", "Cd", "Cd", "Cd", "Cd", "Se", "Se", "Se", "Se", "Se", "Se", "Se", "Cd", "Cd", "Cd", "Cd", "Cd", "Cd", "Cd", "Se", "Se", "Se", "Se", "Se", "Se", "Se", "Cd", "Cd", "Cd", "Cd", "Cd", "Cd", "Cd", "Se", "Se", "Se", "Se", "Se", "Se", "Se", "Cd", "Cd", "Cd", "Cd", "Cd", "Cd", "Cd", "Se", "Se", "Se", "Se", "Se", "Se", "Se", "Se", "Se", "Cr", "Cr", "Cr", "Cr", "Cr", "Cr", "Cr", "Cr", "Cr", "Si", "Si", "Si", "Cr", "Cr", "Cr", "Cr", "Cr", "Cr", "Cr", "Cr", "Cr", "Si", "Si", "Si", "Cr", "Cr", "Cr", "Cr", "Cr", "Cr", "Cr", "Cr", "Cr", "Si", "Si", "Si", "Cr", "Cr", "Cr", "Cr", "Cr", "Cr", "Cr", "Cr", "Cr", "Si", "Si", "Si", "Cr", "Cr", "Cr", "Cr", "Cr", "Cr", "Cr", "Cr", "Cr", "Si", "Si", "Si", "Cr", "Cr", "Cr", "Cr", "Cr", "Cr", "Cr", "Cr", "Cr", "Si", "Si", "Si", "Cr", "Cr", "Cr", "Cr", "Cr", "Cr", "Cr", "Cr", "Cr", "Si", "Si", "Si", "Cr", "Cr", "Cr", "Cr", "Cr", "Cr", "Cr", "Cr", "Cr"], "cartesian_positions_angstrom": [[-7.059, 6.202, -16.975], [-9.22, -0.082, -16.92], [-2.712, 1.207, -16.894], [-4.665, 7.148, -16.414], [-7.427, 3.637, -16.349], [-2.543, 9.076, -16.366], [-6.84, 0.862, -16.337], [-3.076, -1.323, -16.345], [-6.919, -3.484, -16.363], [-9.582, -2.614, -16.326], [-4.728, 2.773, -16.311], [-9.015, -5.394, -16.286], [-5.621, -1.312, -15.761], [-3.418, 4.924, -15.758], [-9.968, 3.705, -15.716], [-5.874, 5.012, -15.122], [-4.377, -3.474, -15.112], [-8.741, 1.524, -15.064], [-2.212, 7.08, -15.075], [-6.491, -5.467, -15.118], [-1.563, 0.04, -15.034], [-8.09, -1.304, -15.013], [-4.339, 0.771, -14.997], [-2.276, 2.778, -14.95], [-4.135, 8.696, -14.54], [-6.334, 2.402, -14.455], [-8.498, -3.838, -14.429], [-8.226, 4.032, -14.014], [-4.558, 6.261, -14.02], [-6.153, -2.924, -14.004], [-3.958, -1.077, -13.934], [-1.866, 5.305, -13.931], [-4.026, 3.462, -13.864], [-6.564, -0.113, -13.824], [-10.454, 2.216, -13.868], [-8.794, -6.354, -13.778], [-9.3, -0.075, -13.184], [-7.018, 6.236, -13.211], [-1.819, -0.664, -12.706], [-5.568, -1.636, -12.139], [-3.552, 5.179, -12.164], [-4.303, 1.167, -12.14], [-9.556, 3.654, -12.122], [-1.819, 2.729, -12.042], [-6.258, 3.438, -11.878], [-7.566, -4.429, -11.796], [-7.242, 0.595, -11.206], [-4.38, 0.105, -9.435], [-6.606, -3.858, -9.36], [-2.101, 3.69, -9.402], [-6.539, 3.744, -9.288], [-4.407, 7.544, -9.509], [-8.696, 0.001, -9.147], [-0.142, -0.039, -9.232], [-8.737, -5.138, -8.359], [-2.375, 6.246, -8.5], [-6.474, -1.306, -8.428], [-8.845, 2.576, -8.404], [-2.252, -1.348, -8.447], [-4.285, 2.531, -8.41], [-6.459, 6.332, -8.476], [-8.692, -5.018, -5.757], [-2.173, 6.273, -5.757], [-6.519, -1.255, -5.757], [-8.692, 2.509, -5.757], [-2.173, -1.255, -5.757], [-4.346, 2.509, -5.757], [-6.519, 6.273, -5.757], [-6.519, -3.764, -4.877], [-8.692, 0.0, -4.877], [-4.346, 0.0, -4.877], [-6.519, 3.764, -4.877], [0.0, 0.0, -4.877], [-2.173, 3.764, -4.877], [-4.346, 7.528, -4.877], [-6.519, -3.764, -2.212], [-8.692, 0.0, -2.212], [-4.346, 0.0, -2.212], [-6.519, 3.764, -2.212], [0.0, 0.0, -2.212], [-2.173, 3.764, -2.212], [-4.346, 7.528, -2.212], [-8.692, -5.018, -1.332], [-2.173, 6.273, -1.332], [-6.519, -1.255, -1.332], [-8.692, 2.509, -1.332], [-2.173, -1.255, -1.332], [-4.346, 2.509, -1.332], [-6.519, 6.273, -1.332], [-8.692, -5.018, 1.332], [-2.173, 6.273, 1.332], [-6.519, -1.255, 1.332], [-8.692, 2.509, 1.332], [-2.173, -1.255, 1.332], [-4.346, 2.509, 1.332], [-6.519, 6.273, 1.332], [-6.519, -3.764, 2.212], [-8.692, 0.0, 2.212], [-4.346, 0.0, 2.212], [-6.519, 3.764, 2.212], [0.0, 0.0, 2.212], [-2.173, 3.764, 2.212], [-4.346, 7.528, 2.212], [-6.519, -3.764, 4.877], [-8.692, 0.0, 4.877], [-4.346, 0.0, 4.877], [-6.519, 3.764, 4.877], [0.0, 0.0, 4.877], [-2.173, 3.764, 4.877], [-4.346, 7.528, 4.877], [-8.692, -5.018, 5.757], [-2.173, 6.273, 5.757], [-6.519, -1.255, 5.757], [-8.692, 2.509, 5.757], [-2.173, -1.255, 5.757], [-4.346, 2.509, 5.757], [-6.519, 6.273, 5.757], [-8.689, -5.02, 8.552], [-2.148, 6.241, 8.436], [-6.564, -1.144, 8.419], [-8.549, 2.51, 8.419], [-2.142, -1.213, 8.434], [-4.41, 2.429, 8.43], [-6.548, 6.281, 8.432], [-4.338, 7.534, 8.945], [-2.062, 11.24, 9.27], [-6.517, -3.663, 9.261], [-8.736, 0.084, 9.455], [-2.246, 3.717, 9.301], [-4.37, -0.067, 9.438], [-6.419, 3.799, 9.498], [-10.227, 2.486, 11.666], [-3.578, 3.804, 11.695], [-5.778, -2.591, 11.667], [-7.56, 4.82, 11.781], [-2.966, 0.17, 11.819], [-9.166, -1.274, 11.787], [-4.346, 7.514, 12.659], [-6.525, 1.233, 12.717], [-8.698, -5.046, 12.714], [-2.014, 8.437, 13.416], [-4.132, 2.143, 13.39], [-4.156, -2.237, 13.411], [-8.542, 2.845, 13.372], [-4.675, 5.038, 13.451], [-6.922, -1.306, 13.375], [-6.356, -4.146, 13.425], [-1.929, 4.035, 13.453], [-0.399, 0.012, 13.428], [-7.202, 4.972, 14.096], [-9.402, -1.255, 14.12], [-2.932, -0.041, 14.134], [-5.855, 2.726, 14.633], [-3.695, 9.021, 14.617], [-5.557, -0.099, 14.636], [-3.368, 6.179, 14.619], [-8.154, 1.06, 14.631], [-5.988, 7.31, 14.612], [-7.7, -6.368, 14.634], [-8.041, -3.523, 14.634], [-1.636, 2.289, 14.637], [-3.624, 3.724, 15.245], [-5.801, -2.53, 15.232], [-10.139, 2.486, 15.232], [-7.787, -0.984, 15.898], [-7.812, 3.442, 15.888], [-3.963, 1.238, 15.897], [-3.479, -1.579, 15.912], [-5.616, 5.277, 15.912], [-6.115, -5.036, 15.884], [-1.291, 4.703, 15.902], [-1.275, 0.245, 15.902], [-1.769, 7.53, 15.908], [-4.348, 7.508, 16.504], [-6.521, 1.232, 16.516], [-8.686, -5.045, 16.511], [-9.052, 1.22, 17.108], [-2.53, 2.472, 17.116], [-4.709, -3.8, 17.11], [-9.59, 4.059, 17.108], [-3.075, 5.318, 17.107], [-5.249, -0.96, 17.113], [-3.087, 9.702, 17.109], [-5.263, 3.426, 17.11], [-7.427, -2.848, 17.116], [-2.901, -0.025, 17.784], [-7.249, 4.993, 17.781], [-9.412, -1.28, 17.784], [-7.601, 2.514, 18.393], [-1.084, 3.756, 18.387], [-3.256, -2.513, 18.389], [-2.7, 7.803, 18.384], [-4.874, 1.528, 18.39], [-7.047, -4.74, 18.389], [-0.56, 0.91, 18.39], [-4.912, 5.931, 18.386], [-7.084, -0.34, 18.393], [-10.143, 2.486, 18.999], [-3.625, 3.739, 18.996], [-5.792, -2.535, 19.005], [-1.806, -1.292, 19.646], [-6.158, 3.725, 19.647], [-8.317, -2.546, 19.648], [-2.342, 1.55, 19.646], [-6.694, 6.57, 19.653], [-8.865, 0.31, 19.644], [-4.542, -0.338, 19.657], [-8.888, 4.68, 19.652], [-2.369, 5.938, 19.641], [-6.52, 1.23, 20.272], [-8.686, -5.05, 20.276], [-4.344, 7.512, 20.266], [-0.361, -0.03, 20.901], [-4.714, 5.004, 20.888], [-6.891, -1.283, 20.903], [-4.163, -2.207, 20.906], [-8.517, 2.807, 20.899], [-1.987, 4.058, 20.881], [-4.165, 2.169, 20.885], [-6.324, -4.113, 20.902], [-1.986, 8.454, 20.903], [-2.887, -0.028, 21.514], [-7.254, 4.977, 21.518], [-9.419, -1.262, 21.495], [-5.42, -0.024, 22.161], [-7.592, -6.322, 22.165], [-3.246, 6.251, 22.136], [-5.993, 2.809, 22.153], [-8.142, -3.463, 22.145], [-3.797, 9.089, 22.148], [-8.157, 0.919, 22.147], [-1.644, 2.152, 22.142], [-5.991, 7.172, 22.14]]}}], "notes_on_the_results": {"notes": ["in cells 1 and 2 the two interfaces together are rich in the semiconductor's anions, as the search could choose among a face's endings and add atoms; a real contact with fewer to draw on could have another barrier", "at electron barriers under 0.16 eV the Fermi level is inside r²SCAN's own conduction band, whose electrons may hold the barrier up", "the search could add or remove atoms at the chemical potentials given, as if from a reservoir, and the interface energy includes what that gained; had the two crystals been their only source, with pure elements left over, the same cells would give 2.33 J/m², or less if those elements reacted in turn", "the calculated gap is 0.2 to 0.4 eV narrower than the measured one"]}, "run_times": ["structure search with the learned potential PET-MAD, 2 runs (233 to 246 atoms): 1,368 to 1,673 s each on 16 vCPUs (AMD EPYC).", "r²SCAN relaxation in our DFT code, 2 runs (233 to 246 atoms): 551 to 603 s each on 60 vCPUs (AMD EPYC).", "r²SCAN single point in our DFT code (246 atoms): 1,093 s on 60 vCPUs (Intel Xeon).", "r²SCAN single point in our DFT code (233 atoms): 452 s on 60 vCPUs (Intel Xeon)."]}